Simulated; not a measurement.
{"material": "YCu₂ on AlGaSb₂(110)", "family": "metallic compounds on III–V and II–VI semiconductors", "design": {"semiconductor": "AlGaSb2", "face": "(110)", "contact": "YCu2"}, "name": "YCu₂ on AlGaSb₂(110)", "semiconductor": "AlGaSb2", "semiconductor_face": "(110)", "contact": "YCu2", "contact_structure": "relaxed from COD 2310298", "contact_space_group": "Imma", "spin": "none, so any magnetic order is left out", "terminating_element": null, "segregated_element": null, "method": "Periodic cells of alternating semiconductor and contact, each with two interfaces and its own orientation of the contact, which takes the strain. The learned potential PET-MAD chose each cell's endings and arrangement. Our DFT code then relaxed all but the semiconductor's middle in r²SCAN (PAW, 480 eV). A barrier joins r²SCAN's Fermi level to the bulk's HSE06 band edges through the electrostatic potential in that middle, with spin–orbit coupling in the valence edge. It and the interface energy are means of the cell's two interfaces. The interface energy is against the bulk semiconductor and the strained contact, whose strain energy is the learned potential's, at the chemical potentials given, which are in the middle of any range that is left free, and against the pure element for any added atoms. That with no reservoir has each cell at the potentials that favour it least, of those that the two crystals allow with the difference between the two mixed elements held as given. A relaxation has settled once its forces are under 0.12 eV/Å and the next step promises under 0.03 eV, or once they are under 0.35 eV/Å and two steps have gained under 0.03 eV.", "check_against_measurements": {"summary": "This method failed its comparison with measurements on such contacts. Against 47 published barriers of cleanly laid contacts on III–V crystals, nearly all pure metals and two on an antimony-covered face, it was 0.30 eV off (root mean square), and 0.19 eV too low on average. The difference between two contacts on one crystal was 0.22 eV off, which is worse than the 0.17 eV of predicting none, though the difference between two semiconductors under one metal did beat that. These compounds, the ordered alloys and interface energies are unchecked. So these values are this method's, and aren't known to be a real contact's.", "properties": {}}, "notes": ["every interface is clean and at 0 K; the search lets the outer 3 to 4 Å of each crystal mix, which for a reactive metal can take up most or all of the contact, as that may be only 11 Å thick", "the search is short and can miss the lowest arrangement, and the barriers have no image lowering or band bending", "the k-mesh is shifted to leave out the zone's centre, so states at a band's very edge aren't sampled; a negative barrier means that the Fermi level lies in the band, and its size is rough", "VASP supplied the band edges' small steps from the k-mesh to the true extrema, and the spin–orbit shift", "the two mixed elements' chemical potentials differ as the energies of formation of AlSb and GaSb do, or as nearly as the contact allows", "AlGaSb₂ is an ordered crystal, which stands for the alloy with equal parts", "a parent compound's calculated gap is 0.2 to 0.4 eV too narrow, so this crystal's is probably narrower than the real alloy's"], "caution": "Some of these results are doubtful; see the notes after them.", "electron_barrier_eV": 0.33, "hole_barrier_eV": 0.52, "hse06_band_gap_eV": 0.85, "interface_energy_J_per_m2": -0.6, "interface_energy_with_no_reservoir_J_per_m2": -0.33, "values_are": "means over the cells", "cells_without_a_result": 0, "barrier_standard_error_eV": 0.14, "barrier_standard_error_is": "from the 0.14 eV by which such a contact's cells usually scatter", "chemical_potentials_against_the_elements_eV": {"Al": -0.3, "Ga": -0.23, "Sb": -0.23, "Y": -0.39, "Cu": -0.19}, "cells": [{"contact_face": "(101)", "contact_strains_percent": [-0.9, -6.1], "area_angstrom2": 107.2, "formula": "Al24Cu48Ga29Sb54Y33", "electron_barrier_eV": 0.33, "hole_barrier_eV": 0.52, "interface_energy_J_per_m2": -0.6, "rough_electron_barriers_at_the_semiconductors_upper_and_lower_faces_from_the_field_in_its_middle_eV": [0.21, 0.46], "k_mesh": [4, 4, 1], "largest_force_eV_per_angstrom": 0.066, "relaxation_settled": true, "thickest_mixed_layer_angstrom": 6.0, "contact_atoms": 81, "contact_atoms_over_3.6_angstrom_from_the_semiconductors": 18, "structure_from_the_learned_potential": {"lattice_angstrom": [[8.716, 6.152, 0.0], [-8.716, 6.152, 0.0], [5.445, 1.479, 42.05]], "species": ["Cu", "Cu", "Cu", "Cu", "Cu", "Cu", "Sb", "Cu", "Cu", "Cu", "Ga", "Ga", "Ga", "Cu", "Cu", "Cu", "Y", "Cu", "Y", "Y", "Y", "Cu", "Cu", "Cu", "Sb", "Y", "Y", "Sb", "Y", "Sb", "Ga", "Sb", "Sb", "Al", "Y", "Y", "Al", "Sb", "Sb", "Al", "Sb", "Al", "Ga", "Sb", "Sb", "Sb", "Sb", "Ga", "Ga", "Ga", "Sb", "Al", "Sb", "Al", "Sb", "Al", "Sb", "Al", "Ga", "Sb", "Ga", "Sb", "Ga", "Sb", "Ga", "Sb", "Sb", "Al", "Sb", "Al", "Sb", "Al", "Sb", "Al", "Ga", "Sb", "Ga", "Sb", "Ga", "Sb", "Ga", "Sb", "Sb", "Al", "Sb", "Al", "Sb", "Al", "Sb", "Al", "Ga", "Sb", "Ga", "Sb", "Ga", "Sb", "Ga", "Sb", "Sb", "Sb", "Al", "Sb", "Al", "Al", "Al", "Sb", "Ga", "Sb", "Ga", "Ga", "Sb", "Sb", "Ga", "Sb", "Sb", "Al", "Al", "Sb", "Sb", "Sb", "Al", "Y", "Y", "Y", "Al", "Sb", "Y", "Sb", "Sb", "Sb", "Sb", "Cu", "Y", "Ga", "Y", "Y", "Y", "Cu", "Cu", "Ga", "Cu", "Cu", "Cu", "Ga", "Cu", "Cu", "Cu", "Ga", "Cu", "Ga", "Cu", "Cu", "Cu", "Cu", "Cu", "Cu", "Y", "Y", "Y", "Y", "Y", "Y", "Y", "Y", "Cu", "Cu", "Cu", "Cu", "Cu", "Cu", "Cu", "Cu", "Cu", "Cu", "Cu", "Cu", "Cu", "Cu", "Cu", "Cu", "Y", "Y", "Y", "Y", "Y", "Y", "Y", "Y"], "cartesian_positions_angstrom": [[5.677, 4.99, -17.01], [3.206, 5.563, -16.927], [-3.19, 6.947, -16.748], [3.218, 9.369, -16.813], [-0.752, 6.15, -16.747], [0.868, 10.019, -16.598], [1.522, 1.894, -16.428], [6.578, 6.87, -15.686], [-2.83, 9.132, -15.517], [-4.337, 4.878, -15.49], [1.223, 5.51, -15.434], [4.921, 8.559, -15.35], [-1.134, 10.847, -15.372], [2.566, 7.608, -15.135], [-7.742, 5.939, -15.051], [-2.195, 5.734, -14.872], [-0.82, 3.179, -14.949], [2.28, 10.043, -14.52], [-0.358, 8.109, -14.485], [4.457, 5.257, -14.448], [-4.735, 7.528, -14.422], [5.935, 7.496, -13.397], [1.531, 2.278, -12.858], [-2.76, 9.08, -12.784], [-6.483, 5.905, -12.613], [-4.02, 3.888, -12.585], [-0.784, 11.619, -12.554], [-2.145, 6.482, -12.443], [1.097, 5.213, -12.448], [1.831, 8.405, -12.353], [3.571, 3.544, -12.142], [-0.954, 2.476, -11.993], [4.646, 6.247, -11.482], [-2.797, 10.117, -10.512], [-4.407, 7.401, -10.453], [-0.52, 7.936, -10.316], [2.187, 9.456, -9.787], [-0.102, 10.935, -9.676], [-4.148, 4.472, -9.564], [3.099, 4.099, -9.542], [0.356, 4.863, -9.517], [-1.748, 3.178, -9.529], [4.184, 5.835, -7.873], [2.249, 1.709, -7.835], [-2.272, 7.8, -7.741], [2.22, 7.746, -7.666], [6.44, 7.568, -7.612], [0.02, 0.125, -7.534], [-4.386, 6.209, -7.48], [-0.015, 6.358, -7.414], [-4.358, 4.62, -5.448], [2.179, 9.228, -5.448], [0.0, 10.772, -5.448], [-2.179, 9.228, -5.448], [0.0, 4.62, -5.448], [-2.179, 3.076, -5.448], [4.358, 4.62, -5.448], [2.179, 3.076, -5.448], [-4.358, 6.152, -3.269], [2.179, 7.684, -3.269], [8.716, 6.152, -3.269], [-2.179, 7.684, -3.269], [0.0, 6.152, -3.269], [6.537, 7.684, -3.269], [4.358, 6.152, -3.269], [-6.537, 7.684, -3.269], [-4.358, 4.62, -1.09], [2.179, 9.228, -1.09], [0.0, 10.772, -1.09], [-2.179, 9.228, -1.09], [0.0, 4.62, -1.09], [-2.179, 3.076, -1.09], [4.358, 4.62, -1.09], [2.179, 3.076, -1.09], [-4.358, 6.152, 1.09], [2.179, 7.684, 1.09], [8.716, 6.152, 1.09], [-2.179, 7.684, 1.09], [0.0, 6.152, 1.09], [6.537, 7.684, 1.09], [4.358, 6.152, 1.09], [-6.537, 7.684, 1.09], [-4.358, 4.62, 3.269], [2.179, 9.228, 3.269], [0.0, 10.772, 3.269], [-2.179, 9.228, 3.269], [0.0, 4.62, 3.269], [-2.179, 3.076, 3.269], [4.358, 4.62, 3.269], [2.179, 3.076, 3.269], [-4.358, 6.152, 5.448], [2.179, 7.684, 5.448], [8.716, 6.152, 5.448], [-2.179, 7.684, 5.448], [0.0, 6.152, 5.448], [6.537, 7.684, 5.448], [4.358, 6.152, 5.448], [-6.537, 7.684, 5.448], [-4.381, 4.533, 7.551], [4.353, 4.597, 7.583], [-2.14, 3.112, 7.58], [0.024, 4.616, 7.6], [2.178, 3.05, 7.641], [-2.162, 9.224, 7.643], [2.11, 9.19, 7.673], [-0.007, 10.803, 7.687], [4.309, 6.505, 9.392], [-2.156, 1.67, 9.788], [0.145, 6.084, 9.799], [-4.314, 5.905, 9.788], [-2.163, 7.557, 9.834], [-6.45, 7.57, 9.862], [8.625, 6.154, 9.92], [2.106, 7.85, 9.981], [4.447, 5.204, 11.583], [2.627, 3.311, 11.768], [-2.445, 9.448, 11.768], [0.085, 4.303, 11.87], [-4.381, 4.326, 11.972], [-0.171, 10.824, 12.214], [-2.194, 2.643, 12.336], [-2.116, 6.212, 12.833], [-6.397, 6.488, 13.004], [1.983, 8.646, 13.066], [6.031, 6.266, 13.599], [-4.218, 8.591, 13.734], [1.522, 4.457, 14.623], [-0.621, 7.915, 14.963], [3.625, 6.73, 15.058], [0.339, 1.671, 15.078], [-5.793, 4.564, 15.286], [5.262, 4.52, 15.325], [-0.397, 11.019, 15.462], [-1.238, 5.252, 15.568], [-2.654, 2.525, 15.937], [-3.794, 6.968, 16.285], [1.796, 8.275, 16.909], [2.701, 5.236, 17.075], [-6.814, 6.083, 17.254], [1.891, 2.616, 17.219], [-1.86, 9.146, 17.346], [0.338, 4.741, 17.433], [4.385, 3.524, 17.446], [6.091, 5.503, 17.44], [-0.533, 0.808, 17.448], [-0.727, 6.948, 17.578], [-2.348, 5.034, 17.676], [-4.751, 4.329, 17.795], [-0.522, 10.925, 18.647], [-0.534, 2.862, 18.699], [-5.162, 7.752, 18.756], [1.818, 10.397, 18.932], [4.097, 5.949, 18.848], [-2.713, 7.321, 18.965], [1.484, 6.451, 18.953], [-2.986, 3.235, 19.031], [-1.011, 5.326, 20.203], [-3.132, 9.855, 20.044], [3.339, 8.326, 20.218], [-7.558, 6.818, 19.97], [-0.078, 8.532, 20.245], [6.538, 6.976, 20.142], [-4.387, 5.49, 20.525], [2.148, 3.987, 19.968], [-2.508, 7.412, 21.503], [4.008, 5.848, 21.397], [1.794, 10.46, 21.437], [-0.322, 2.801, 21.328], [-0.657, 11.054, 21.32], [-2.877, 3.288, 21.512], [-5.096, 8.056, 21.305], [1.49, 6.378, 21.511], [0.165, 4.756, 22.751], [-1.818, 9.38, 22.7], [4.488, 7.817, 22.812], [-6.255, 6.326, 22.608], [2.016, 8.406, 22.794], [-0.102, 0.745, 22.63], [-2.324, 5.355, 22.885], [4.246, 3.82, 22.66], [-0.36, 7.242, 23.975], [6.149, 5.726, 23.626], [-4.763, 4.204, 23.938], [1.759, 2.693, 23.646], [0.645, 10.639, 24.09], [-1.726, 2.822, 24.072], [-3.774, 7.646, 24.091], [2.704, 5.869, 24.218]]}, "structure_relaxed_in_r2scan": {"lattice_angstrom": [[8.716, 6.152, 0.0], [-8.716, 6.152, 0.0], [5.465, 1.429, 42.067]], "species": ["Cu", "Cu", "Cu", "Cu", "Cu", "Cu", "Sb", "Cu", "Cu", "Cu", "Ga", "Ga", "Ga", "Cu", "Cu", "Cu", "Y", "Cu", "Y", "Y", "Y", "Cu", "Cu", "Cu", "Sb", "Y", "Y", "Sb", "Y", "Sb", "Ga", "Sb", "Sb", "Al", "Y", "Y", "Al", "Sb", "Sb", "Al", "Sb", "Al", "Ga", "Sb", "Sb", "Sb", "Sb", "Ga", "Ga", "Ga", "Sb", "Al", "Sb", "Al", "Sb", "Al", "Sb", "Al", "Ga", "Sb", "Ga", "Sb", "Ga", "Sb", "Ga", "Sb", "Sb", "Al", "Sb", "Al", "Sb", "Al", "Sb", "Al", "Ga", "Sb", "Ga", "Sb", "Ga", "Sb", "Ga", "Sb", "Sb", "Al", "Sb", "Al", "Sb", "Al", "Sb", "Al", "Ga", "Sb", "Ga", "Sb", "Ga", "Sb", "Ga", "Sb", "Sb", "Sb", "Al", "Sb", "Al", "Al", "Al", "Sb", "Ga", "Sb", "Ga", "Ga", "Sb", "Sb", "Ga", "Sb", "Sb", "Al", "Al", "Sb", "Sb", "Sb", "Al", "Y", "Y", "Y", "Al", "Sb", "Y", "Sb", "Sb", "Sb", "Sb", "Cu", "Y", "Ga", "Y", "Y", "Y", "Cu", "Cu", "Ga", "Cu", "Cu", "Cu", "Ga", "Cu", "Cu", "Cu", "Ga", "Cu", "Ga", "Cu", "Cu", "Cu", "Cu", "Cu", "Cu", "Y", "Y", "Y", "Y", "Y", "Y", "Y", "Y", "Cu", "Cu", "Cu", "Cu", "Cu", "Cu", "Cu", "Cu", "Cu", "Cu", "Cu", "Cu", "Cu", "Cu", "Cu", "Cu", "Y", "Y", "Y", "Y", "Y", "Y", "Y", "Y"], "cartesian_positions_angstrom": [[5.707, 5.004, -16.999], [3.221, 5.594, -16.924], [-3.226, 6.969, -16.783], [3.237, 9.362, -16.813], [-0.78, 6.161, -16.764], [0.9, 10.018, -16.607], [1.532, 1.976, -16.386], [6.685, 6.822, -15.605], [-2.824, 9.102, -15.526], [-4.339, 4.818, -15.478], [1.236, 5.53, -15.472], [4.954, 8.48, -15.39], [-1.083, 10.763, -15.443], [2.56, 7.636, -15.14], [-7.78, 5.987, -15.103], [-2.259, 5.773, -14.905], [-0.87, 3.262, -14.942], [2.219, 10.088, -14.505], [-0.363, 8.053, -14.456], [4.508, 5.248, -14.46], [-4.757, 7.484, -14.434], [5.946, 7.494, -13.379], [1.534, 2.269, -12.784], [-2.768, 9.038, -12.821], [-6.506, 5.922, -12.579], [-4.04, 3.878, -12.606], [-0.778, 11.59, -12.556], [-2.152, 6.433, -12.464], [1.15, 5.26, -12.427], [1.847, 8.407, -12.345], [3.553, 3.543, -12.174], [-0.952, 2.457, -11.98], [4.655, 6.257, -11.465], [-2.841, 10.085, -10.597], [-4.422, 7.398, -10.498], [-0.561, 7.958, -10.39], [2.163, 9.447, -9.766], [-0.142, 10.906, -9.659], [-4.168, 4.451, -9.563], [3.093, 4.095, -9.536], [0.352, 4.89, -9.51], [-1.748, 3.18, -9.544], [4.153, 5.846, -7.867], [2.245, 1.71, -7.836], [-2.256, 7.805, -7.743], [2.204, 7.757, -7.647], [6.435, 7.566, -7.618], [0.023, 0.118, -7.542], [-4.369, 6.21, -7.497], [-0.024, 6.372, -7.399], [-4.358, 4.62, -5.448], [2.179, 9.228, -5.448], [0.0, 10.772, -5.448], [-2.179, 9.228, -5.448], [0.0, 4.62, -5.448], [-2.179, 3.076, -5.448], [4.358, 4.62, -5.448], [2.179, 3.076, -5.448], [-4.358, 6.152, -3.269], [2.179, 7.684, -3.269], [8.716, 6.152, -3.269], [-2.179, 7.684, -3.269], [0.0, 6.152, -3.269], [6.537, 7.684, -3.269], [4.358, 6.152, -3.269], [-6.537, 7.684, -3.269], [-4.358, 4.62, -1.09], [2.179, 9.228, -1.09], [0.0, 10.772, -1.09], [-2.179, 9.228, -1.09], [0.0, 4.62, -1.09], [-2.179, 3.076, -1.09], [4.358, 4.62, -1.09], [2.179, 3.076, -1.09], [-4.358, 6.152, 1.09], [2.179, 7.684, 1.09], [8.716, 6.152, 1.09], [-2.179, 7.684, 1.09], [0.0, 6.152, 1.09], [6.537, 7.684, 1.09], [4.358, 6.152, 1.09], [-6.537, 7.684, 1.09], [-4.358, 4.62, 3.269], [2.179, 9.228, 3.269], [0.0, 10.772, 3.269], [-2.179, 9.228, 3.269], [0.0, 4.62, 3.269], [-2.179, 3.076, 3.269], [4.358, 4.62, 3.269], [2.179, 3.076, 3.269], [-4.358, 6.152, 5.448], [2.179, 7.684, 5.448], [8.716, 6.152, 5.448], [-2.179, 7.684, 5.448], [0.0, 6.152, 5.448], [6.537, 7.684, 5.448], [4.358, 6.152, 5.448], [-6.537, 7.684, 5.448], [-4.37, 4.551, 7.552], [4.364, 4.599, 7.572], [-2.127, 3.112, 7.591], [0.038, 4.625, 7.594], [2.192, 3.052, 7.641], [-2.149, 9.228, 7.648], [2.122, 9.197, 7.672], [0.008, 10.807, 7.667], [4.334, 6.492, 9.39], [-2.13, 1.652, 9.79], [0.152, 6.084, 9.794], [-4.288, 5.938, 9.779], [-2.142, 7.579, 9.833], [-6.445, 7.581, 9.849], [8.658, 6.126, 9.914], [2.133, 7.844, 9.967], [4.458, 5.173, 11.577], [2.589, 3.309, 11.778], [-2.419, 9.45, 11.816], [0.06, 4.309, 11.847], [-4.349, 4.366, 11.936], [-0.099, 10.745, 12.158], [-2.225, 2.618, 12.333], [-2.118, 6.238, 12.808], [-6.42, 6.46, 13.012], [2.067, 8.642, 13.071], [5.992, 6.255, 13.651], [-4.227, 8.582, 13.729], [1.461, 4.502, 14.649], [-0.608, 7.908, 14.905], [3.62, 6.707, 15.102], [0.329, 1.672, 15.06], [-5.833, 4.562, 15.293], [5.312, 4.442, 15.35], [-0.401, 11.02, 15.441], [-1.259, 5.275, 15.548], [-2.631, 2.534, 16.025], [-3.815, 6.96, 16.314], [1.774, 8.273, 16.908], [2.654, 5.252, 17.117], [-6.766, 6.108, 17.295], [1.833, 2.632, 17.246], [-1.898, 9.162, 17.33], [0.289, 4.763, 17.452], [4.339, 3.549, 17.464], [6.107, 5.459, 17.486], [-0.504, 0.781, 17.452], [-0.743, 6.986, 17.58], [-2.329, 5.035, 17.672], [-4.74, 4.283, 17.79], [-0.514, 10.902, 18.644], [-0.543, 2.862, 18.7], [-5.186, 7.788, 18.756], [1.838, 10.406, 18.935], [4.108, 5.925, 18.869], [-2.711, 7.337, 18.981], [1.439, 6.471, 18.954], [-2.967, 3.259, 19.068], [-1.031, 5.329, 20.214], [-3.152, 9.851, 20.049], [3.329, 8.327, 20.194], [-7.574, 6.836, 19.982], [-0.092, 8.538, 20.21], [6.509, 6.989, 20.162], [-4.392, 5.517, 20.503], [2.127, 4.039, 19.972], [-2.487, 7.398, 21.527], [4.008, 5.862, 21.405], [1.806, 10.459, 21.455], [-0.332, 2.804, 21.356], [-0.665, 11.052, 21.321], [-2.92, 3.321, 21.542], [-5.145, 8.068, 21.299], [1.451, 6.414, 21.504], [0.191, 4.746, 22.766], [-1.77, 9.354, 22.699], [4.502, 7.79, 22.815], [-6.223, 6.302, 22.623], [1.997, 8.404, 22.805], [-0.149, 0.723, 22.637], [-2.325, 5.352, 22.906], [4.196, 3.825, 22.624], [-0.37, 7.219, 24.045], [6.124, 5.669, 23.658], [-4.738, 4.159, 23.948], [1.754, 2.634, 23.648], [0.662, 10.643, 24.104], [-1.717, 2.78, 24.08], [-3.776, 7.676, 24.114], [2.684, 5.854, 24.206]]}}], "notes_on_the_results": {"notes": ["in its cell the two crystals have mixed, so the interface isn't abrupt: the barrier there is that of the mixed layer found, and not of the contact's own crystal and face, and the interface energy includes the heat of that reaction, as far as this thin cell and short search let it go", "the search could add or remove atoms at the chemical potentials given, as if from a reservoir, and the interface energy includes what that gained; had the two crystals been their only source, with pure elements left over or the alloy's proportions shifted, the same cells would give −0.33 J/m², or less if those elements reacted in turn"]}, "run_times": ["structure search with the learned potential PET-MAD (188 atoms): 1,179 s on 16 vCPUs (AMD EPYC).", "r²SCAN relaxation in our DFT code (188 atoms): 135 s on 60 vCPUs (AMD EPYC).", "r²SCAN single point in our DFT code (188 atoms): 1,175 s on 60 vCPUs (AMD EPYC)."]}